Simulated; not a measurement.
{"film": "amorphous Y₂Si₂O₇", "guest": "V", "method": "Plane-wave PAW DFT in our DFT code, at Γ, in fixed periodic cells with one added atom of the guest. Many starts were proposed by a learned potential, and r²SCAN found every structure here, with a cutoff of 330 eV, coarse grids and a held total spin. Energies are single points at those structures, with a free spin and the program's search for lower electronic states, in r²SCAN, r²SCAN+rVV10 and PBEsol at 570 eV, and in HSE06 and DD-PBE0 at 510 eV. (The cutoffs are smooth, and the program's warnings quote their upper ends, 10% higher.) Another method may prefer another site, spin or path than r²SCAN's. DD-PBE0 is PBE0 with 1/ε∞ of exact exchange, here 0.32. A full shell with a wide gap was tested for a magnetic state only in r²SCAN. There is no spin–orbit coupling, and no thermal or zero-point term. A cell's highest filled and lowest empty Kohn–Sham levels are given where they lie at the guest, shifted for its images, which can put them outside the gap.", "cells": "The film is modelled by 5 periodic cells, with no surface, which were chosen from 8 for a low energy and a wide gap. They were quenched from the melt, with springs to keep hot anions from pairing: 5 by the learned potential NEP89, under 1 GPa, at a median of about 9 K/ps. The learned potential PET-MAD-S 1.6 then annealed each briefly and kept whichever of 210 or more local disturbances lowered it, and r²SCAN+rVV10 relaxed it to zero stress. This record uses 2 of them.", "check_against_measurements": "We found no measured energy of solution or charge level to check these against. Ten ions' bonds in silica, two silicate glasses and As₂Se₃ were a mean of 3.7% from those in X-ray absorption, and mostly too long, which missed our mark of 3%. The measured ions have compensating charges nearby, which these lack, and six are in a glass of another composition.", "known_errors": "Cells scatter by a median 0.14 eV, and in 10 trials another seed's first search moved the stablest energy by a mean of 0.15 eV (each about 6% of a typical one), and at worst by 0.65 eV. In cells four times as large, 9 energies at charge +1 moved by a mean of 0.02 eV (about 1%), 16 at +2 by 0.10 eV (2%), and 10 at higher charges by 0.25 eV (5%), and at worst by 0.53 eV. About a tenth of charged sites have a potential that is centred away from the guest, and can be further off. VASP's r²SCAN, at the same structures, differed from 21 energies of solution by a mean of 0.04 eV (1.5%). A search twice as hard found a site over 0.1 eV lower for 16 of 81 charges, and ended that much higher for 3. Real films have rarer and deeper sites, and other defects, than a few small cells do, and their density may differ.", "film_alone": {"atoms_in_a_cell": {"O": 70, "Si": 20, "Y": 20}, "density_g_per_cm3": 4.04, "r²SCAN_permittivity_at_Γ_as_a_median_of_three_cells": {"static": 10.99, "optical": 3.09}, "gap_at_Γ_eV": {"r²SCAN": 4.9, "r²SCAN+rVV10": 4.79, "PBEsol": 4.26, "HSE06": 6.02, "DD-PBE0": 7.46}}, "definitions": "An energy of solution is that of moving one atom from its own crystal (bcc V, relaxed in each semilocal method on a dense mesh), or from the vacuum, to the lowest site found in a cell. Any electrons go to or from the middle of that method's gap. A real contact sets another Fermi level, and each eV higher adds the charge × 1 eV, so a negative energy needn't mean that the metal dissolves. A charge is the whole cell's, and needn't be the guest's oxidation state. Its images are corrected by Kumagai and Oba's scheme. Charges from 0 to +5 were tried. A learned potential relaxed over 100 starts in a cell, in its voids and its bonds, and at each charge r²SCAN relaxed the lowest few and some others. In cell 1 r²SCAN also started from low sites found there for Ir, Mo and Ag. In cell 2 r²SCAN also started from low sites found there for Ru and Rh. The guest replaces no atom, so a slow reaction with the film could end lower. A charge has values only if r²SCAN leaves no loose electron, hole or spin in the film in at least half of the cells, though the film's own bonds may take up or give a pair of electrons. A level under 0 or over the gap lies in a band. Two of the film's atoms count as bonded up to 0.33 Å over their covalent radii's sum, unless both are Si, Ge, B or P and they share two or more N, O or C neighbours. A bond is listed as broken or made only if their distance also changes by over 0.5 Å, and a metal's contacts with metals, Si or Ge aren't listed.", "stablest_charge_at_mid-gap": {"r²SCAN": "+3", "r²SCAN+rVV10": "+3", "PBEsol": "+3", "HSE06": "+3", "DD-PBE0": "+3"}, "its_mean_energy_of_solution_eV": {"from_its_crystal": {"r²SCAN": -2.39, "r²SCAN+rVV10": -2.62, "PBEsol": -1.42}, "from_the_free_atom": {"r²SCAN": -7.04, "r²SCAN+rVV10": -7.54, "PBEsol": -7.39, "HSE06": -7.32, "DD-PBE0": -7.68}}, "references'_moments_μB": {"the_free_atom": 5.0}, "mean_charge_levels_over_the_valence_edge_eV": {"r²SCAN": {"+5/+4": -0.22, "+4/+3": 1.43, "+3/+2": 2.74, "+2/0": 4.08}, "r²SCAN+rVV10": {"+5/+4": -0.22, "+4/+3": 1.43, "+3/+2": 2.73, "+2/0": 4.06}, "PBEsol": {"+5/+4": 0.02, "+4/+3": 1.61, "+3/+2": 2.7, "+2/0": 3.65}, "HSE06": {"+5/+4": 0.07, "+4/+3": 1.94, "+3/+2": 3.49, "+2/0": 4.93}, "DD-PBE0": {"+5/+4": 0.62, "+4/+3": 2.56, "+3/+2": 4.25, "+2/0": 5.79}}, "methods_agree_on": {"the_stablest_charge": true, "the_sign_from_its_crystal": true, "the_sign_from_the_free_atom": true}, "by_charge": {"0": {"mean_from_its_crystal_eV": {"r²SCAN": 1.18, "r²SCAN+rVV10": 1.04, "PBEsol": 2.18}, "mean_from_the_free_atom_eV": {"r²SCAN": -3.47, "r²SCAN+rVV10": -3.87, "PBEsol": -3.79, "HSE06": -3.0, "DD-PBE0": -3.04}, "r²SCAN_lowest_sites": {"cell 1": {"from_its_crystal_eV": 1.06, "film's_bonds_changed": {"broken": {"Y–O": 10, "Si–O": 1}, "made": {"Y–O": 7, "Si–O": 1}}, "neighbours_Å": "O 2.06, O 2.15, O 2.17, O 2.18, O 2.23", "guest's_Bader_charge_e": 1.06, "cell's_moment_μB": 3.0, "guest's_Hirshfeld_moment_μB": 2.92, "highest_filled_level": {"over_the_film's_valence_edge_eV": 3.75, "share_on_the_guest": 0.49}, "atoms_within_3.6_Å_of_the_guest_xyz": "O 2.00 0.41 -0.30; O 0.89 -1.94 -0.23; O 0.03 0.63 -2.07; O -0.47 -0.84 1.96; O -0.06 2.21 0.29; Y -1.26 -2.68 0.93; Si -1.54 2.75 -0.03; Y -2.37 0.47 2.24; Y 2.10 2.54 -0.50; Y 2.33 -0.39 -2.36; Y 3.00 -1.30 0.73; O -2.73 1.85 0.56; Si 0.63 -2.97 -1.47; Si -0.80 1.85 -2.73; O 2.66 0.23 2.37; O 0.77 -2.09 -2.82"}, "cell 2": {"from_its_crystal_eV": 1.29, "film's_bonds_changed": {"broken": {"Y–O": 9, "Si–O": 2}, "made": {"Y–O": 9, "Si–O": 1}}, "neighbours_Å": "O 2.06, O 2.07, O 2.15, O 2.17, O 2.27, O 2.36", "guest's_Bader_charge_e": 1.52, "cell's_moment_μB": 3.0, "guest's_Hirshfeld_moment_μB": 2.59, "highest_filled_level": {"over_the_film's_valence_edge_eV": 3.41, "share_on_the_guest": 0.82}, "atoms_within_3.6_Å_of_the_guest_xyz": "O -1.44 -0.72 1.28; O 0.69 0.76 1.80; O 1.07 1.06 -1.53; O -0.97 -1.12 -1.59; O 1.35 -1.54 0.98; O -0.84 2.18 -0.30; Si 0.65 2.51 -0.98; Si 1.72 -0.50 2.23; Si 0.10 -2.35 -1.71; O 1.53 -1.72 -2.15; Y -0.53 -2.63 1.83; O -3.10 0.83 -0.66; O 0.16 -3.34 -0.40; O 1.56 2.98 0.30; Si -2.45 2.27 -0.68; Y -3.23 -1.23 -0.03; Y -1.58 0.51 3.14"}}}, "+2": {"mean_from_its_crystal_eV": {"r²SCAN": -2.1, "r²SCAN+rVV10": -2.29, "PBEsol": -0.85}, "mean_from_the_free_atom_eV": {"r²SCAN": -6.75, "r²SCAN+rVV10": -7.2, "PBEsol": -6.82, "HSE06": -6.84, "DD-PBE0": -7.16}, "r²SCAN_lowest_sites": {"cell 1": {"from_its_crystal_eV": -1.87, "charge_correction_in_that_eV": 0.56, "film's_bonds_changed": {"broken": {"Y–O": 10, "Si–O": 1}, "made": {"Y–O": 6, "Si–O": 1}}, "neighbours_Å": "O 1.97, O 2.06, O 2.15, O 2.18, O 2.19", "guest's_Bader_charge_e": 1.5, "cell's_moment_μB": 3.0, "guest's_Hirshfeld_moment_μB": 2.55, "highest_filled_level": {"over_the_film's_valence_edge_eV": 2.71, "share_on_the_guest": 0.76}, "atoms_within_3.6_Å_of_the_guest_xyz": "O 1.89 0.35 -0.45; O -0.68 -0.82 1.77; O 0.76 -1.99 -0.26; O -0.11 2.17 0.18; O -0.32 0.54 -2.10; Si -1.64 2.65 -0.05; O -2.74 1.59 0.46; Y 2.92 -1.37 0.67; Y 2.05 2.50 -0.67; Y -1.38 -2.88 0.92; O 2.49 0.22 2.23; Y 2.23 -0.50 -2.46; Si 0.48 -3.01 -1.51; Si -1.08 1.80 -2.77; Y -2.57 0.40 2.32"}, "cell 2": {"from_its_crystal_eV": -2.32, "charge_correction_in_that_eV": 0.19, "film's_bonds_changed": {"broken": {"Y–O": 26, "Si–O": 1}, "made": {"Y–O": 22, "Si–O": 2}}, "neighbours_Å": "O 2.12, O 2.15, O 2.18, O 2.23, O 2.30, O 2.32", "guest's_Bader_charge_e": 1.56, "cell's_moment_μB": 3.0, "guest's_Hirshfeld_moment_μB": 2.64, "highest_filled_level": {"over_the_film's_valence_edge_eV": 2.7, "share_on_the_guest": 0.83}, "atoms_within_3.6_Å_of_the_guest_xyz": "O -1.78 0.28 1.11; O 1.67 -0.35 -1.30; O 0.83 -1.36 1.48; O -1.17 -1.47 -1.20; O -0.13 2.18 -0.70; O 0.31 1.43 1.79; Si 0.38 2.71 0.72; Si -1.24 0.80 2.57; Si 3.14 0.16 -0.77; O 3.12 0.24 0.84; O -2.00 1.22 -2.31; Y -3.22 0.83 -0.50; Si 0.94 -1.11 3.08; Y -1.15 -0.68 -3.28; Si -2.43 -2.45 -0.90; O -0.27 -0.11 3.59"}}}, "+3": {"mean_from_its_crystal_eV": {"r²SCAN": -2.39, "r²SCAN+rVV10": -2.62, "PBEsol": -1.42}, "mean_from_the_free_atom_eV": {"r²SCAN": -7.04, "r²SCAN+rVV10": -7.54, "PBEsol": -7.39, "HSE06": -7.32, "DD-PBE0": -7.68}, "r²SCAN_lowest_sites": {"cell 1": {"from_its_crystal_eV": -2.11, "charge_correction_in_that_eV": 1.26, "film's_bonds_changed": {"broken": {"Y–O": 9, "Si–O": 1}, "made": {"Y–O": 5, "Si–O": 1}}, "neighbours_Å": "O 1.83, O 1.96, O 2.00, O 2.08, O 2.16", "guest's_Bader_charge_e": 1.88, "cell's_moment_μB": 2.0, "guest's_Hirshfeld_moment_μB": 1.79, "highest_filled_level": {"over_the_film's_valence_edge_eV": 1.45, "share_on_the_guest": 0.75}, "lowest_empty_level": {"over_the_film's_valence_edge_eV": 2.9, "share_on_the_guest": 0.71}, "atoms_within_3.6_Å_of_the_guest_xyz": "O 1.78 0.33 -0.24; O -0.67 -0.82 1.65; O -0.55 0.42 -1.87; O -0.17 2.06 0.26; O 0.85 -1.95 -0.36; Si -1.69 2.59 0.09; O -2.78 1.50 0.58; Y 2.17 -0.66 -2.30; Y 2.03 2.52 -0.52; Si -1.21 1.73 -2.60; Y 2.93 -1.49 0.81; O 2.48 0.12 2.35; Si 0.43 -3.07 -1.46; Y -1.52 -2.99 1.03; Y -2.62 0.34 2.44"}, "cell 2": {"from_its_crystal_eV": -2.66, "charge_correction_in_that_eV": 0.75, "film's_bonds_changed": {"broken": {"Y–O": 29, "Si–O": 1}, "made": {"Y–O": 24, "Si–O": 2}}, "neighbours_Å": "O 1.85, O 1.94, O 2.02, O 2.05, O 2.09", "guest's_Bader_charge_e": 1.95, "cell's_moment_μB": 2.0, "guest's_Hirshfeld_moment_μB": 1.8, "highest_filled_level": {"over_the_film's_valence_edge_eV": 1.39, "share_on_the_guest": 0.75}, "lowest_empty_level": {"over_the_film's_valence_edge_eV": 2.9, "share_on_the_guest": 0.71}, "atoms_within_3.6_Å_of_the_guest_xyz": "O 0.11 1.81 -0.36; O 0.76 -0.93 1.52; O -1.24 -1.11 -1.15; O 1.60 -0.23 -1.26; O -1.65 0.56 1.16; O 0.35 1.98 2.23; Si 0.38 2.88 0.82; Si -1.30 1.09 2.67; O 3.01 0.54 0.84; Si 3.06 0.42 -0.76; Si 0.89 -0.76 3.15; O -1.95 1.54 -2.28; Si -2.48 -2.16 -0.87; Y -3.20 1.08 -0.49; Y -1.14 -0.31 -3.33; Y 2.91 -1.71 1.15"}}}, "+4": {"mean_from_its_crystal_eV": {"r²SCAN": -1.38, "r²SCAN+rVV10": -1.66, "PBEsol": -0.89}, "mean_from_the_free_atom_eV": {"r²SCAN": -6.02, "r²SCAN+rVV10": -6.57, "PBEsol": -6.87, "HSE06": -6.25, "DD-PBE0": -6.51}, "r²SCAN_lowest_sites": {"cell 1": {"from_its_crystal_eV": -1.28, "charge_correction_in_that_eV": 2.18, "film's_bonds_changed": {"broken": {"Y–O": 10, "Si–O": 1}, "made": {"Y–O": 5, "Si–O": 1}}, "neighbours_Å": "O 1.74, O 1.77, O 1.95, O 1.99, O 2.09", "guest's_Bader_charge_e": 2.14, "cell's_moment_μB": 1.0, "guest's_Hirshfeld_moment_μB": 0.96, "highest_filled_level": {"over_the_film's_valence_edge_eV": 0.05, "share_on_the_guest": 0.75}, "lowest_empty_level": {"over_the_film's_valence_edge_eV": 1.7, "share_on_the_guest": 0.72}, "atoms_within_3.6_Å_of_the_guest_xyz": "O -0.73 -0.72 1.40; O 1.72 0.36 -0.19; O -0.58 0.40 -1.82; O -0.23 1.96 0.29; O 0.86 -1.86 -0.44; Si -1.74 2.56 0.13; Y 2.15 -0.69 -2.30; O -2.85 1.50 0.62; Y 2.00 2.57 -0.50; Si -1.23 1.73 -2.57; Y 2.95 -1.48 0.84; Si 0.39 -3.05 -1.47; O 2.47 0.15 2.37"}, "cell 2": {"from_its_crystal_eV": -1.47, "charge_correction_in_that_eV": 1.59, "film's_bonds_changed": {"broken": {"Y–O": 28, "Si–O": 1}, "made": {"Y–O": 23, "Si–O": 2}}, "neighbours_Å": "O 1.74, O 1.85, O 1.98, O 1.99, O 2.00", "guest's_Bader_charge_e": 2.21, "cell's_moment_μB": 1.0, "guest's_Hirshfeld_moment_μB": 0.97, "highest_filled_level": {"over_the_film's_valence_edge_eV": -0.55, "share_on_the_guest": 0.74}, "lowest_empty_level": {"over_the_film's_valence_edge_eV": 1.03, "share_on_the_guest": 0.74}, "atoms_within_3.6_Å_of_the_guest_xyz": "O 0.12 1.69 -0.39; O 0.70 -0.94 1.43; O -1.16 -1.14 -1.12; O 1.56 -0.28 -1.19; O -1.60 0.51 1.09; O 0.35 1.91 2.16; Si 0.41 2.84 0.79; Si -1.30 1.05 2.63; Si 3.07 0.37 -0.76; O 3.04 0.46 0.84; Si 0.87 -0.81 3.10; O -1.94 1.48 -2.28; Si -2.45 -2.19 -0.87; Y -3.30 1.06 -0.54; Y -1.16 -0.39 -3.35"}}}, "+5": {"mean_from_its_crystal_eV": {"r²SCAN": 1.3, "r²SCAN+rVV10": 0.96, "PBEsol": 1.22}, "mean_from_the_free_atom_eV": {"r²SCAN": -3.35, "r²SCAN+rVV10": -3.95, "PBEsol": -4.75, "HSE06": -3.32, "DD-PBE0": -3.41}, "r²SCAN_lowest_sites": {"cell 1": {"from_its_crystal_eV": 1.19, "charge_correction_in_that_eV": 3.52, "film's_bonds_changed": {"broken": {"Y–O": 10, "Si–O": 1}, "made": {"Y–O": 5, "Si–O": 1}}, "neighbours_Å": "O 1.69, O 1.69, O 1.85, O 1.87, O 2.08", "guest's_Bader_charge_e": 2.33, "cell's_moment_μB": 0, "lowest_empty_level": {"over_the_film's_valence_edge_eV": 0.16, "share_on_the_guest": 0.74}, "atoms_within_3.6_Å_of_the_guest_xyz": "O 1.66 0.29 -0.05; O -0.73 -0.76 1.32; O -0.30 1.80 0.33; O -0.62 0.31 -1.73; O 0.79 -1.86 -0.48; Si -1.83 2.46 0.20; Y 2.14 -0.82 -2.30; Si -1.28 1.64 -2.52; Y 2.02 2.56 -0.45; O -2.91 1.39 0.69; O 2.45 0.04 2.42; Si 0.33 -3.12 -1.45; Y 2.96 -1.61 0.92; O -1.93 2.68 -1.43"}, "cell 2": {"from_its_crystal_eV": 1.4, "charge_correction_in_that_eV": 2.71, "film's_bonds_changed": {"broken": {"Y–O": 26, "Si–O": 1}, "made": {"Y–O": 21, "Si–O": 2}}, "neighbours_Å": "O 1.72, O 1.79, O 1.85, O 1.89, O 1.90", "guest's_Bader_charge_e": 2.39, "cell's_moment_μB": 0, "lowest_empty_level": {"over_the_film's_valence_edge_eV": -0.38, "share_on_the_guest": 0.73}, "atoms_within_3.6_Å_of_the_guest_xyz": "O 0.16 1.68 -0.36; O 0.73 -0.81 1.43; O -1.08 -1.07 -1.06; O 1.55 -0.24 -1.05; O -1.46 0.52 1.10; O 0.39 1.98 2.18; Si 0.45 2.89 0.81; Si -1.24 1.12 2.65; Si 3.13 0.43 -0.71; O 3.13 0.49 0.88; O -1.93 1.53 -2.25; Si -2.43 -2.12 -0.85; Si 0.92 -0.74 3.13; Y -1.17 -0.32 -3.38"}}}}, "charges_with_no_value": {"+1": "In r²SCAN an electron lies in the film, away from the guest, in most or all of the cells."}, "doubts": ["Some of these results are doubtful; see the notes after them."], "notes_on_the_results": {"doubts": ["At charge 0 in cell 1, in r²SCAN, r²SCAN+rVV10, PBEsol, HSE06 and DD-PBE0, an electron lies in the film, away from the guest.", "At charge +2 in cell 2, a site that was lower only by the film's own settling was passed over."]}, "run_times": ["the guest's starting places, by geometry alone, 2 runs: 9 to 13 s each on 4 vCPUs (AMD EPYC 9755).", "relaxations with a learned potential, and not DFT, 24 runs (111 atoms): 4 to 31 s each on one shared H100.", "relaxations at each charge, in r²SCAN at the searches' cutoff, in our DFT code, 2 runs (111 atoms): 225 to 251 s each on one H100.", "relaxations at each charge, in r²SCAN at the searches' cutoff, in our DFT code, 13 runs (111 atoms): 300 to 2,319 s each on 4 vCPUs (AMD EPYC 9755).", "relaxations of the film with the guest taken out, in r²SCAN at the searches' cutoff, in our DFT code, 16 runs (110 atoms): 100 to 1,401 s each on 4 vCPUs (AMD EPYC 9755).", "single points in r²SCAN, with the search for lower states, in our DFT code, 15 runs (110 atoms): 88 to 779 s each on 8 vCPUs (AMD EPYC 9755).", "single points in r²SCAN, then r²SCAN+rVV10, then PBEsol, with the search for lower states, in our DFT code, 14 runs (110 to 111 atoms): 135 to 362 s each on 8 vCPUs (AMD EPYC 9755, Intel Xeon).", "single points in HSE06, then DD-PBE0, with the search for lower states, in our DFT code, 2 runs (110 atoms): 15 to 20 s each on one H200.", "single points in HSE06, then DD-PBE0, with the search for lower states, in our DFT code, 12 runs (111 atoms): 16 to 40 s each on one H100.", "the free atom in r²SCAN, in our DFT code (1 atoms): 92 s on 8 vCPUs (AMD EPYC).", "the free atom in r²SCAN+rVV10, in our DFT code (1 atoms): 97 s on 8 vCPUs (AMD EPYC).", "the free atom in PBEsol, in our DFT code (1 atoms): 85 s on 8 vCPUs (AMD EPYC).", "the free atom in HSE06, in our DFT code (1 atoms): 114 s on 8 vCPUs (AMD EPYC).", "the free atom in DD-PBE0, in our DFT code (1 atoms): 462 s on 8 vCPUs (AMD EPYC 9755).", "the guest's own crystal, relaxed in r²SCAN, in our DFT code (1 atoms): 15 s on 8 vCPUs (AMD EPYC).", "the guest's own crystal, relaxed in r²SCAN+rVV10, in our DFT code (1 atoms): 14 s on 8 vCPUs (AMD EPYC).", "the guest's own crystal, relaxed in PBEsol, in our DFT code (1 atoms): 9 s on 8 vCPUs (AMD EPYC)."]}